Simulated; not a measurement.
{"formula": "(NH4)2NbOF5", "space_group": "C2/c", "property": "relaxed structure and formation energy", "method": {"name": "r²SCAN+rVV10", "program": "dft", "known_error": "On molecular and organic crystals with hydrogen in our tests, none with a Hubbard U, it put 14 formation energies 0.1 eV per atom below their measured enthalpies, and made volumes 5% too small, on average. Its competing phases and elements may have used any of our builds. Put on one zero, their energies agreed within 0.13 meV per atom in nine of ten, but about one magnetic run in fifty ended in another state."}, "notes": ["The hull is built from a list of measured and predicted phases of these elements, in the same method. Most of those were relaxed by a learned potential and then loosely by DFT, which in a few left the potential's cell as it was.", "In our tests the cohesive energies of 22 transition metals missed by 0.4 eV per atom on average, and a compound carries its elements' errors in proportion.", "The formation energy leaves out zero-point energy, which matters with so much hydrogen, and in our tests those of compounds rich in N–H bonds lay 0.06 to 0.19 eV per atom below their measured enthalpies.", "The cohesive energy is relative to free atoms, and not to free molecules.", "A label such as N1 counts that element's sites, in the structure's order.", "In a wide-gap oxide of Ti, V, Nb, Ta, Mo or W, the gap in r²SCAN+rVV10 is typically 0 to 15% below the measured edge of absorption, by our tests."], "structure": {"cell": {"a": 20.089, "b": 5.881, "c": 14.172, "beta": 134.69}, "sites": [["N", "8f", 0.1202, 0.2452, 0.3026], ["N", "8f", 0.1391, 0.2527, 0.6694], ["H", "8f", 0.0594, 0.1533, 0.2356], ["H", "8f", 0.0899, 0.3382, 0.5815], ["H", "8f", 0.1067, 0.4119, 0.3074], ["H", "8f", 0.1261, 0.2713, 0.7279], ["H", "8f", 0.1377, 0.082, 0.6517], ["H", "8f", 0.1518, 0.2428, 0.2686], ["H", "8f", 0.1639, 0.1717, 0.3946], ["H", "8f", 0.2048, 0.3112, 0.7188], ["Nb", "8f", 0.1237, 0.2513, 0.9741], ["O", "8f", 0.105, 0.2861, 0.8342], ["F", "8f", 0.0316, 0.0146, 0.9105], ["F", "8f", 0.0358, 0.4773, 0.9346], ["F", "8f", 0.1615, 0.2086, 0.1572], ["F", "8f", 0.213, 0.0018, 0.0517], ["F", "8f", 0.2207, 0.4785, 0.0816]], "relaxed_in": "r²SCAN+rVV10", "before_relaxation": {"source": "a measured one from the Crystallography Open Database", "space_group": "Cc", "cell": {"a": 20.339, "b": 5.98, "c": 14.338, "beta": 134.72}, "sites": [["N", "4a", 0, 0.2405, 0], ["N", "4a", 0.0128, 0.2577, 0.6584], ["N", "4a", 0.2381, 0.247, 0.4388], ["N", "4a", 0.2559, 0.2574, 0.1155], ["H", "4a", 0.0121, 0.2913, 0.6036], ["H", "4a", 0.015, 0.1272, 0.6717], ["H", "4a", 0.0266, 0.2626, 0.0775], ["H", "4a", 0.0329, 0.1755, 0.9895], ["H", "4a", 0.0682, 0.3091, 0.7355], ["H", "4a", 0.1901, 0.19, 0.3774], ["H", "4a", 0.2107, 0.3064, 0.1075], ["H", "4a", 0.2337, 0.2656, 0.0371], ["H", "4a", 0.2368, 0.3905, 0.4238], ["H", "4a", 0.2475, 0.2251, 0.5124], ["H", "4a", 0.2704, 0.1284, 0.1405], ["H", "4a", 0.2801, 0.1802, 0.4516], ["H", "4a", 0.3056, 0.3407, 0.1647], ["H", "4a", 0.4508, 0.3328, 0.4562], ["H", "4a", 0.471, 0.1702, 0.1519], ["H", "4a", 0.4838, 0.1299, 0.4612], ["Nb", "4a", 0.2515, 0.2507, 0.7792], ["Nb", "4a", 0.4999, 0.2507, 0.8268], ["O", "4a", 0.2671, 0.2115, 0.6759], ["O", "4a", 0.4818, 0.2153, 0.9263], ["F", "4a", 0.0332, 0.2, 0.2165], ["F", "4a", 0.088, 0.0086, 0.426], ["F", "4a", 0.0943, 0.4712, 0.4087], ["F", "4a", 0.1555, 0.0241, 0.6968], ["F", "4a", 0.1619, 0.4939, 0.6795], ["F", "4a", 0.2174, 0.2931, 0.889], ["F", "4a", 0.3395, 0.0258, 0.9111], ["F", "4a", 0.3429, 0.4843, 0.8944], ["F", "4a", 0.4086, 0.483, 0.7132], ["F", "4a", 0.4127, 0.0348, 0.6912]]}}, "values": {"formation_energy_eV_per_atom": -1.689, "energy_above_hull_meV_per_atom": 0, "cohesive_energy_eV_per_atom": 4.18, "band_gap_eV": 5.08, "gap_is_direct": true, "least_direct_gap_eV": 5.08, "density_g_per_cm3": 2.68, "volume_Å3_per_atom": 8.75, "magnetic_order": "none", "dimensions_of_bonding": 0, "is_polar": false, "nearest_neighbours_Å": {"N–H": 1.02, "H–F": 1.73, "Nb–O": 1.75, "Nb–F": 1.93}, "neighbours": {"N1 and N2": "4 H at 1.02 to 1.03 Å", "H1, H2, H5, H7 and H8": "1 N at 1.02 to 1.03 Å, facing 1 F at 1.76 to 1.97 Å (N–H···F 155 to 167°)", "H3 and H4": "1 N at 1.03 Å, facing 1 O at 1.82 to 1.83 Å (N–H···O 170 to 177°)", "H6": "1 N at 1.03 Å, facing 1 F at 1.73 Å (N–H···F 158°)", "Nb": "1 O at 1.75 Å and 5 F at 1.93 to 2.15 Å [NbOF₅ octahedron, uneven bonds, angles 80 to 100°]", "O": "1 Nb at 1.75 Å", "F1 and F2": "1 H at 1.81 to 1.87 Å (bonded to another atom) and 1 Nb at 1.95 to 1.96 Å", "F3": "2 H at 1.73 and 1.76 Å (bonded to other atoms) and 1 Nb at 2.15 Å", "F4 and F5": "1 Nb at 1.93 to 1.95 Å"}, "lowest_mixture_of_other_formulas": [{"formula": "NH4F", "space_group": "P-43m", "share_of_atoms": 0.706, "formation_energy_eV_per_atom": -0.962, "structure_is_from": "our own calculations"}, {"formula": "NbOF3", "space_group": "Cmcm", "share_of_atoms": 0.294, "formation_energy_eV_per_atom": -3.289, "structure_is_from": "our own calculations"}], "energy_above_that_mixture_meV_per_atom": -42}, "measured": ["The calculation began from the structure of COD 2104205 (Udovenko and Laptash, Acta Crystallographica B, 2008, doi:10.1107/S0108768108021289).", "Measured on NbH8N2OF5 (Cc): volume 9.11 Å³/atom (198 K, diffraction)."], "notes_on_the_results": {"notes": ["DFT reaches this structure both by itself and after a learned potential has taken the relaxation's first steps. No distortion of lower symmetry was looked for, except any that an order of spins or orbitals brings, so the crystal may be unstable against one.", "The crystal's relaxation began in space group Cc with 68 atoms in the primitive cell, and ended within 0.03 Å of the higher symmetry of space group C2/c.", "The strongest bonds, judged by their lengths, form separate NbOF₅ and NH₄ groups, and the shortest contact between those is H–F at 1.73 Å. Between atoms other than H it is N–F at 2.72 Å.", "The formation energy is relative to N₂ molecules, H₂ molecules, bcc Nb, O₂ molecules and F₂ molecules.", "The NH₄F in the mixture lies 11 meV per atom below a measured form, which is in space group P6_3mc (COD 2107259).", "No other structure of this formula was found to lie lower.", "No moments survive from a start with parallel spins.", "The band gap is direct, at the zone-boundary point k = (1, 0, 0). The valence bands are as high at the zone-boundary point k = (0.5, 0.5, −0.5), to within 0.01 eV. Here k is in the reciprocal axes of the conventional cell."]}, "run_times": {"relaxation_and_ground_state": ["The learned potential PET-MAD, first guess at the structure, which DFT may not use (68 atoms): 37 s on 4 vCPUs (AMD EPYC).", "r²SCAN+rVV10 single point, 2 runs (68 atoms, 24 k-points, spin-polarised): 34 to 46 s each on 16 vCPUs (Intel Xeon).", "r²SCAN+rVV10 relaxation, 4 runs (68 atoms): from 30 s (12 k-points, 4 steps) to 67 s (24 k-points, 10 steps) on 16 vCPUs (Intel Xeon), summing to 3.3 min.", "r²SCAN+rVV10 single point with band energies, 2 runs (68 atoms, 24 k-points): 45 s (bands at 31 k-points) and 1.7 min (bands at 61 k-points) on 16 vCPUs (Intel Xeon).", "Together these used 1.9 vCPU-hours."]}}